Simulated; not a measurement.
{"formula": "HoIr2", "space_group": "Fd-3m", "property": "relaxed structure and ground state", "method": {"name": "AM05", "program": "VASP 6.6.1", "in_general": "The crystal is relaxed with density functional theory in VASP, a plane-wave PAW code, using AM05, a GGA functional, with spin. DFT starts from a learned potential's guess (PET-MAD or PET-OMat) where that lies near the starting structure, and from the starting structure too where the guess goes far. A few collinear magnetic orders are tried wherever a moment survives, and the relaxation keeps the starting symmetry unless such an order lowers it. All this is at 0 K, for perfectly ordered crystals, without zero-point energy, spin–orbit coupling, a Hubbard U or long-range dispersion forces. VASP gives the energies, forces and stresses, and our own optimiser moves the atoms and the cell, with the stress corrected for the finite cutoff.", "caveats": ["Holding 4f in the core can leave false steps in formation energy against La and Lu, which keep it in the valence. We haven't measured them in AM05. A frozen 4f shell overstates the lanthanides' contraction. In our r²SCAN tests against measured cells, insulators' volumes were typically 2% too large with Pr or Nd and 1 to 2% too small with Dy to Tm, against 0.5% too large with Y, La or Lu.", "Our PAW files hold the 4f electrons of Ho in the core, as those of a trivalent ion, so its 4f moments and levels are left out unless a method treats that shell by name."]}, "notes": ["Ho is calculated as trivalent, with its 4f electrons held in the core, so their moment and levels are left out.", "Holding 4f in the core can leave false steps in formation energy against La and Lu, which keep it in the valence. We haven't measured them in AM05. A frozen 4f shell overstates the lanthanides' contraction. In our r²SCAN tests against measured cells, insulators' volumes were typically 2% too large with Pr or Nd and 1 to 2% too small with Dy to Tm, against 0.5% too large with Y, La or Lu."], "values": {"volume_Å3_per_atom": 17.26, "density_g_per_cm3": 17.62, "formation_energy_eV_per_atom": -0.78, "band_gap_eV": 0.0, "magnetic_order_without_4f_moments": "none"}, "structure": {"origin_choice": 2, "cell": {"a": 7.454}, "sites": [["Ho", "8a", 0.125, 0.125, 0.125], ["Ir", "16d", 0.5, 0.5, 0.5]], "relaxed_in": "AM05", "starting_structure": "a measured one from the Crystallography Open Database", "before_relaxation": {"space_group": "Fd-3m", "origin_choice": 2, "cell": {"a": 7.503}, "sites": [["Ho", "8a", 0.125, 0.125, 0.125], ["Ir", "16d", 0.5, 0.5, 0.5]]}}, "measured": ["Measured at an unlisted temperature: a = 7.503 Å (Felcher and Koehler, Physical Review 131, 1518, 1963; COD 1523599). The relaxed volume is 1.9% smaller."], "notes_on_the_results": {"notes": ["Relaxed HoIr₂: space group Fd-3m, 6 atoms in the primitive cell, 17.26 Å³ per atom, 17.62 g/cm³", "Neighbours: Ho has 12 Ir at 3.09 Å and 4 Ho at 3.23 Å. Ir has 6 Ir at 2.64 Å and 6 Ho at 3.09 Å [icosahedron].", "Formation energy: −0.780 eV per atom, from hcp Ho (space group P6_3/mmc) and fcc Ir (space group Fm-3m).", "Magnetism: no moments. No lower state came from starting with parallel spins. Ho's 4f moment is left out, since its 4f electrons are held in the core.", "Band gap (AM05): none, so it is a metal. The density of states at the Fermi level, averaged over about 0.1 eV, is 0.53 per eV per atom."]}, "run_times": {"this_calculation": ["VASP, AM05 single point, 4 runs (6 atoms): from 14 s (6×6×6 k-mesh, light settings) to 27 s (432 k-points) on 16 vCPUs, summing to 91 s.", "The learned potential PET-OMat, finite-difference Hessian to precondition DFT's relaxation (6 atoms): 8 s on 4 vCPUs (Intel Xeon).", "VASP, AM05 relaxation (6 atoms, 6×6×6 k-mesh, 3 steps): 43 s on 16 vCPUs (Intel Xeon).", "VASP, AM05 single point with band energies (6 atoms, 432 k-points, bands at 45 k-points): 37 s on 16 vCPUs (AMD EPYC).", "Together these used 46 vCPU-minutes."]}}